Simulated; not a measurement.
{"formula": "Rb2GeP2", "space_group": "Ibam", "property": "band gap", "method": {"name": "HSE06, without phonons or spin–orbit coupling, but for the values that name the coupling", "program": "dft", "known_error": "In our tests on 150 semiconductors to which it gave 1 to 4 eV, HSE06 missed the measured gap by 0.3 eV on average, and was up to about 1 eV too narrow in ionic ones."}, "notes": ["HSE06's band edges were sought on its k-mesh, at points where the ground state's bands lie at or near their edges, and where its own levels pointed to a narrower gap. So a place that symmetry doesn't fix is usually taken from those bands, and is only rough.", "Coordinates of k are in the reciprocal axes of the conventional cell."], "structure": {"cell": {"a": 7.103, "b": 13.519, "c": 6.334}, "sites": [["Rb", "8j", 0.1613, 0.3538, 0], ["Ge", "4a", 0, 0, 0.25], ["P", "8j", 0.1645, 0.0957, 0]], "relaxed_in": "r²SCAN+rVV10", "starting_structure": "a calculated one, made by putting other elements into a structure from the Materials Project or the Crystallography Open Database and relaxing it with the learned potential PET-OMat"}, "values": {"band_gap_eV": 1.92, "gap_type": "indirect", "valence_top_at": "zone-boundary point k = (0, 1, 0)", "conduction_bottom_at": "near k = (0, 0, 0.56)", "least_direct_gap_eV": 2.25, "least_direct_gap_at": "near k = (0, 0, 0.58)", "band_gap_with_spin_orbit_eV": 1.92}, "ground_state": {"method": "r²SCAN+rVV10", "program": "dft", "energy_above_hull_meV_per_atom": 0, "band_gap_eV": 1.38, "magnetic_order": "none"}, "notes_on_the_results": {"notes": ["Spin–orbit coupling doesn't change the gap in r²SCAN on this structure, and so is taken not to change HSE06's."]}, "run_times": {"this_property": ["HSE06 single point with band energies (10 atoms, 48 k-points, bands at 5 k-points): 15 s on 16 vCPUs (AMD EPYC).", "r²SCAN single point, 2 runs (10 atoms): 6 s (32 k-points) and 9 s (128 k-points) on 4 vCPUs (AMD EPYC).", "r²SCAN single point with band energies, 2 runs (10 atoms, 32 k-points): 10 s (bands at 22 k-points) and 11 s (bands at 60 k-points) on 4 vCPUs (AMD EPYC).", "r²SCAN+SOC single point with band energies (10 atoms, 32 k-points, with a search for the band edges over many further k-points): 8 s on 16 vCPUs (AMD EPYC).", "Together these used 8.5 vCPU-minutes.", "Of these, the runs added for a study of the band edges with spin–orbit coupling (methods run: r²SCAN, r²SCAN+SOC) used 4.5 vCPU-minutes.", "A calculation may also rest on runs that weren't added for it."]}}